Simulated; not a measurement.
{"formula": "V6GeSb", "space_group": "Pm-3", "property": "surface energy and work function", "of": {"face": "(1 1 0)", "terminations": ["half a plane of GeSb, with 2 V at 0.85 Å beneath it as cut", "half a plane of GeSb, with 2 V at 0.85 Å beneath it as cut"]}, "method": {"name": "r²SCAN on a slab", "program": "dft", "known_error": "In our r²SCAN tests, work functions were 0.2 eV too low on average and up to 0.7 (37 faces of 16 crystals), and five elements' mean surface energies within 21% of measurement; compounds' are untested."}, "notes": ["The surface stress is rough: in our test on one face of a metal, it went from 0.8 to 1.9 N/m with the mesh and the thickness.", "The cut leaves half of one plane on each side, and a face that ends in a whole plane can have very different values.", "The cut breaks 30.4 V–V (2.32 to 2.96 Å), 18.2 V–Ge (2.68 Å) and 18.2 V–Sb (2.72 Å) bonds per nm², for the two new faces together.", "The slab's two sides end in the same planes, but their atoms may lie differently, so its energy and stress are their means, and any pair of numbers has one for each.", "The slab is bare and stoichiometric. A learned potential (PET-OMat) chose its cut and starting positions, from which r²SCAN relaxed it, with its middle held. A reconstruction may have been missed, and no other thickness was tried.", "The values leave out spin–orbit coupling."], "structure": {"cell": {"a": 4.826}, "sites": [["V", "6f", 0.2405, 0, 0.5], ["Ge", "1a", 0, 0, 0], ["Sb", "1b", 0.5, 0.5, 0.5]], "relaxed_in": "r²SCAN", "starting_structure": "a calculated one, made by putting other elements into a structure from the Materials Project or the Crystallography Open Database and relaxing it with the learned potential PET-OMat", "slab": {"atoms": 64, "thickness_A": 13.6, "surface_cell": {"a": 4.83, "b": 13.65, "gamma": 90.0}}}, "values": {"mean_surface_energy_J_per_m2": 2.38, "work_function_eV": [4.2, 4.51], "mean_tensile_surface_stress_averaged_over_directions_N_per_m": 3.5, "outer_atoms_move_out_from_slab_middle_A": [{"Sb": 0.06, "Ge": -0.27}, {"Sb": 0.17, "Ge": -0.2}]}, "ground_state": {"method": "r²SCAN", "program": "dft", "energy_above_hull_meV_per_atom": 16, "magnetic_order": "none"}, "notes_on_the_results": {"notes": ["Another cut of this face gives 2.36 J/m², as the mean of its two sides.", "Another cut of this face gives 2.39 J/m²."]}, "run_times": {"this_property": ["The learned potential PET-OMat, first guess at the structure, which DFT may not use (8 atoms): 10 s on 4 vCPUs (Intel Xeon).", "The learned potential PET-OMat, screening and relaxations of candidate slabs, 3 runs (at most 112 atoms): from 49 s (1 face) to 2.2 min (9 faces) on 16 vCPUs, summing to 3.9 min.", "r²SCAN relaxation in a fixed cell, 7 runs (cell with vacuum): from 36 s (32 atoms, 36 k-points, 5 steps) to 4.1 min (64 atoms, 24 k-points, 7 steps) on 16 vCPUs (AMD EPYC), summing to 14 min.", "r²SCAN single point, 11 runs: from 18 s (16 atoms, 896 k-points) to 1.8 min (64 atoms, 48 k-points, cell with vacuum) on 16 vCPUs, summing to 11 min.", "r²SCAN single point, 3 runs (8 atoms): from 38 s (1,536 k-points) to 72 s (1,824 k-points) on 4 vCPUs (Intel Xeon), summing to 2.7 min.", "Together these used 7.7 vCPU-hours.", "These runs were for 7 cuts of its faces together."]}}